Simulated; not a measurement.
{"formula": "Mn2C", "space_group": "Pnnm", "property": "relaxed structure and formation energy", "method": {"name": "r²SCAN", "program": "dft", "known_error": "On magnetic metals in our tests, it missed measured formation enthalpies by 0.08 eV per atom and volumes by 2% on average. Its competing phases and elements may have used one too. Put on one zero, their energies agreed within 0.13 meV per atom in nine of ten, but about one magnetic run in fifty ended in another state."}, "notes": ["A learned potential took the relaxation's first steps, and DFT finished it. No distortion of lower symmetry was looked for, except any that an order of spins or orbitals brings, so the crystal may be unstable against one.", "The hull is built from a list of measured and predicted phases of these elements, in the same method. Most of those were relaxed by a learned potential and then loosely by DFT, which in a few left the potential's cell as it was.", "In our tests the cohesive energies of 22 transition metals missed by 0.4 eV per atom on average, and a compound carries its elements' errors in proportion.", "The states at the Fermi level are averaged over about 0.1 eV.", "r²SCAN can give a metal moments that are too large, or that the real one lacks, and can choose the wrong order."], "caution": "Some of these results are doubtful; see the notes after them.", "values": {"formation_energy_eV_per_atom": -0.077, "energy_above_hull_meV_per_atom": 0, "cohesive_energy_eV_per_atom": 4.77, "band_gap_eV": 0.0, "states_at_fermi_level_per_eV_per_atom": 0.45, "unenhanced_sommerfeld_coefficient_mJ_per_K2_per_mol_of_atoms": 1.06, "density_g_per_cm3": 6.39, "volume_Å3_per_atom": 10.56, "magnetic_order": "ferromagnetic", "kind_of_order_is_decided_in_this_method": true, "net_moment_μB_per_formula_unit": 5.31, "dimensions_of_bonding": 3, "is_polar": false, "nearest_neighbours_Å": {"Mn–C": 1.97}, "neighbours": {"Mn": "3 C (2 at 1.97 and 1 at 1.98 Å) and 11 Mn (1 at 2.64, 8 at 2.79 and 2 at 2.92 Å)", "C": "6 Mn (4 at 1.97 and 2 at 1.98 Å) [CMn₆ octahedron, angles 84 to 96°]"}, "lowest_mixture_of_other_formulas": [{"formula": "Mn4C", "space_group": "Pm-3m", "share_of_atoms": 0.833, "formation_energy_eV_per_atom": -0.076, "structure_is_from": "our own calculations"}, {"formula": "C", "share_of_atoms": 0.167}], "energy_above_that_mixture_meV_per_atom": -14}, "structure": {"cell": {"a": 4.606, "b": 4.713, "c": 2.92}, "sites": [["Mn", "4g", 0.287, 0.3119, 0], ["C", "2a", 0, 0, 0]], "relaxed_in": "r²SCAN", "before_relaxation": {"source": "a calculated one, made by putting other elements into a structure from the Materials Project or the Crystallography Open Database and relaxing it with the learned potential PET-OMat", "space_group": "Pnnm", "cell": {"a": 4.395, "b": 4.66, "c": 2.838}, "sites": [["Mn", "4g", 0.2466, 0.3479, 0], ["C", "2a", 0, 0, 0]]}}, "notes_on_the_results": {"notes": ["Through its 3 C, Mn shares an edge with 1 Mn, and corners with 13 Mn (Mn–C–Mn 90 to 180°).", "The formation energy is relative to antiferromagnetic δ-Mn (lower in r²SCAN than its usual form) and graphite.", "Another structure of this formula, one built by analogy with a form of Re₂C, in space group P6_3/mmc, lies 222 meV per atom above the crystal.", "Not all of this formula's structures in our list were calculated, and another may lie nearer to the crystal in energy than the one that is 222 meV per atom higher."]}, "run_times": {"relaxation_and_ground_state": ["r²SCAN single point, 16 runs: from 7 s (6 atoms, 160 k-points, spin-polarised) to 22 s (12 atoms, 7×7×7 k-mesh, spin-polarised, light settings) on 4 vCPUs (AMD EPYC), summing to 3.9 min.", "r²SCAN single point, 12 runs (12 atoms, spin-polarised): from 6 s (360 k-points, light settings) to 26 s (672 k-points) on 16 vCPUs (AMD EPYC), summing to 2.0 min.", "r²SCAN relaxation, 8 runs (spin-polarised): from 13 s (6 atoms, 576 k-points, 6 steps) to 41 s (12 atoms, 300 k-points, 10 steps) on 16 vCPUs (AMD EPYC), summing to 3.3 min.", "r²SCAN single point with band energies (6 atoms, 1,344 k-points, bands at 550 k-points, spin-polarised): 17 s on 16 vCPUs (AMD EPYC).", "Together these used 1.8 vCPU-hours."]}}